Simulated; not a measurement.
{"formula": "K2LiGa3F12", "space_group": "R-3m", "property": "Bader charges", "method": {"name": "r²SCAN, with Bader's analysis of the density", "program": "our DFT code", "known_error": "In our tests on over 100 crystals, our DFT code's and VASP's mean charges of an element differed by 0.01 e in the median, and by about 0.3 e at most, in perchlorates, where our DFT code's match a calculation with all the electrons."}, "notes": ["A Bader charge is not an oxidation state: in a salt it's usually smaller, and in an alloy it also counts how the atoms share the space.", "Our own script averages the atoms' charges, and gives any maximum of the density on a bond between two like atoms of a non-metal or metalloid to those atoms.", "The remaining notes are on the crystal's structure and ground state.", "The gap of a halide in r²SCAN is typically 25 to 35% too narrow, by our tests."], "structure": {"cell": {"a": 7.209, "c": 17.098}, "sites": [["K", "6c", 0, 0, 0.3528], ["Li", "3a", 0, 0, 0], ["Ga", "9d", 0.5, 0, 0.5], ["F", "18h", 0.1284, 0.8716, 0.188], ["F", "18h", 0.137, 0.863, 0.9377]], "relaxed_in": "r²SCAN", "starting_structure": "a calculated one from the Alexandria database"}, "values": {"mean_charges_e": {"K": 0.94, "Li": 0.92, "Ga": 2.21, "F": -0.78}, "mean_basin_volumes_Å3": {"K": 23.8, "Li": 2.9, "Ga": 6.4, "F": 15.1}}, "ground_state": {"method": "r²SCAN", "program": "our DFT code", "energy_above_hull_meV_per_atom": 27, "magnetic_order": "none"}, "run_times": {"this_property": ["Our DFT code, r²SCAN single point with Bader charges (18 atoms, 175 k-points): 23 s on 4 vCPUs (Intel Xeon)."]}}